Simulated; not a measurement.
{"material": "amorphous SiO₂/largely crystalline HfO₂ with an oxide layer of Eu, at 3.6×10¹⁴ cations/cm²", "family": "thinner and thicker dipole layers between amorphous silica and largely crystalline hafnia", "design": {"dopant": "Eu", "codopant": null, "share": 50, "cations": 4}, "added_cations_1e14_per_cm2": {"Eu": 3.63}, "method": "Learned potentials made this structure. NEP89 quenched the two films, and PET-MAD relaxed them, and then, with every mass set to 25 u, melted the middle of the stack at 5000 K, held it at 3200 K for 4.5 ps, cooled it to 1400 K in 9 ps and then to 100 K, and relaxed it. r²SCAN in VASP at 420 eV (PAW, Γ point, dipole correction) then relaxed it for up to 12 steps, towards 0.12 eV/Å. Atoms tagged 0 stayed where the potentials put them, and those tagged 2 moved as one body. A threshold shift is the vacuum step of a blank, which is the same stack with a layer of HfO₂, less this stack's. The learned potential is poor for open 4f shells, so it melted Y in place of Eu, and only the DFT relaxation tells the two apart. There Eu is trivalent, with its 4f electrons held in the core, so their levels are left out of the gap. Our DFT code has no PAW file of Eu, Gd or Yb with 4f in the core, so VASP calculated these cells. The undoped ones are our DFT code's. The blank's layer has as many cations as this one. What HSE06 adds to the blank is taken from a blank with eight. No cell was tested for whether bonds still join the silica to the hafnia.", "check_against_measurements": "At this dose the method failed its check. With La, Al and Y, mean shifts from the blank were 0.165 V off, where predicting no shift gives 0.166, though the three came out in the measured order. From the stack with no layer, which wasn't the check's zero, they were 0.05 V off. The measured values were interpolated or scaled from other doses, and the other elements and quantities are unchecked at this one. No measured shift was compared for Eu.", "limits": "There is no silicon channel, gate metal or fixed charge, and the layer was put at the interface by hand. The potentials have no explicit long-range electrostatics. PET-MAD's energies favour large dipoles more than r²SCAN's do, so it probably exaggerates differences between layers. The slab's free faces can set its gap. The melt's height is fixed by an assumed volume for each oxide, which the added thickness mostly repeats.", "note": "This is one small glass. Its step scatters from glass to glass by 0.6 to 1.2 V, depending on the layer, so only the mean of many is a prediction. A state's shares are of its weight inside VASP's PAW spheres, and another division would give other shares.", "zero_of_the_shifts": "The blank only adds HfO₂ to HfO₂, which should shift nothing, yet its vacuum step lies 0.21 ± 0.05 V from that of the stack with no layer, for an unknown cause. So the zero of these shifts is unsure by about that much, and those from the blank were mostly more negative than the measured ones.", "threshold_shift_of_all_cells_V": {"mean": -0.26, "standard_error": 0.078, "cells": 127, "mean_from_the_stack_with_no_layer": -0.049}, "r2SCAN": {"vacuum_step_hafnia_less_silica_eV": -1.007, "slab_gap_eV": 4.053, "highest_filled_state_shares": {"O": 0.91, "Si": 0.0, "Hf": 0.04, "Eu": 0.05}, "lowest_empty_state_shares": {"O": 0.14, "Si": 0.01, "Hf": 0.39, "Eu": 0.46}, "threshold_shift_V": 0.246, "largest_force_left_eV_per_angstrom": 0.177, "dopants": {"Eu": {"effective_coordination_number": 4.64, "oxygen_bond_angstrom": 2.285, "share_of_its_oxygens_on_Si": 0.33, "share_of_its_oxygens_on_Hf": 0.78}}, "Si_O_Si_bridges": 43, "oxygens_on_one_Si": 11, "O_O_bonds": 0}, "structure_from_the_learned_potentials": {"cell_angstrom": [10.5, 10.5, 28.0], "elements": "O Si O O O Si Si Si Si O O Si O O Si O O Si O O O Si O O O O O Si Si Si O O O O O Si O Si O Si O O O Si Si O O O Si Si O O Si O Si O O O O O O Si O O Si O O O O O O Si Hf O O Hf O Hf O Hf O O Hf O Hf O O O O O Hf Hf Hf O O Hf O O O Hf O Hf O Hf O O O O Hf Hf Hf Hf O Hf O O O Hf O O O O O Hf O Hf O O O O Hf O O O O Hf O O O O O Hf O O O Eu Eu Eu O O O Eu O O", "tags": "0001011010000111101011011110001101000101110000011001111010000110010101112222112111222211111122212211222211112211122221122121221111122111212222111111111111", "positions_angstrom": [[9.705, 2.914, 5.42], [5.353, 4.503, 6.831], [2.316, 9.972, 5.945], [6.213, 3.936, 10.93], [0.91, 6.389, 7.761], [9.576, 7.53, 12.057], [5.976, 0.16, 11.735], [0.956, 6.766, 6.162], [2.163, 7.463, 11.689], [6.154, 0.969, 8.027], [7.594, 1.298, 5.858], [10.492, 2.656, 8.571], [0.578, 3.699, 7.475], [7.591, 8.881, 9.967], [3.893, 2.099, 11.261], [1.697, 7.385, 10.123], [1.252, 10.146, 10.794], [9.18, 1.547, 6.197], [5.409, 10.219, 10.286], [6.654, 5.392, 6.452], [0.953, 4.041, 11.924], [1.288, 0.558, 12.191], [1.204, 1.643, 8.949], [4.092, 0.669, 17.737], [8.694, 6.793, 13.177], [5.198, 1.568, 12.167], [8.834, 3.713, 12.399], [7.882, 5.614, 7.457], [3.874, 9.891, 6.482], [2.011, 6.292, 8.947], [0.668, 7.516, 12.506], [6.558, 6.327, 10.18], [5.508, 2.968, 6.314], [2.744, 5.978, 12.032], [10.183, 0.298, 5.847], [0.75, 9.684, 6.41], [4.953, 0.424, 5.779], [7.796, 7.296, 9.718], [9.308, 1.839, 7.796], [2.322, 4.609, 11.309], [9.531, 0.161, 9.704], [3.581, 3.633, 11.565], [0.666, 5.363, 5.338], [6.073, 1.426, 6.461], [3.725, 6.947, 6.644], [9.153, 5.271, 6.613], [5.13, 4.514, 8.452], [2.14, 4.86, 9.694], [10.098, 3.176, 11.606], [10.303, 4.247, 6.154], [4.221, 5.457, 6.187], [9.927, 3.233, 9.968], [0.64, 0.129, 9.362], [9.306, 9.151, 11.898], [6.32, 4.74, 9.589], [3.804, 10.355, 8.046], [0.012, 1.612, 12.052], [2.442, 7.147, 5.708], [4.506, 8.368, 6.407], [0.769, 9.697, 8.044], [0.193, 8.203, 5.945], [8.542, 9.951, 10.72], [7.619, 0.53, 11.596], [7.91, 7.113, 8.108], [4.909, 0.551, 8.996], [3.242, 8.528, 12.153], [7.689, 4.542, 8.678], [4.169, 1.828, 9.701], [3.37, 6.848, 8.24], [2.71, 1.286, 11.974], [9.135, 6.9, 10.599], [2.784, 10.045, 17.577], [0.878, 6.441, 22.223], [0.87, 2.438, 20.655], [0.878, 4.964, 20.839], [4.376, 1.187, 22.235], [6.083, 3.457, 19.035], [4.471, 8.409, 13.877], [2.627, 5.29, 22.655], [0.66, 2.276, 18.505], [2.861, 7.622, 14.662], [7.877, 5.957, 15.793], [6.125, 3.85, 21.129], [6.128, 0.038, 22.662], [0.874, 1.183, 22.235], [7.874, 10.217, 20.841], [2.559, 2.468, 14.597], [4.018, 8.904, 17.205], [5.75, 8.339, 15.511], [1.549, 9.137, 16.777], [6.214, 4.657, 16.248], [4.35, 2.528, 18.441], [7.876, 6.439, 22.226], [4.372, 7.687, 20.648], [0.876, 10.219, 20.834], [7.991, 9.724, 18.466], [2.624, 2.48, 22.609], [7.871, 2.44, 20.649], [1.72, 0.949, 17.273], [8.355, 0.428, 13.992], [6.128, 7.73, 22.603], [7.875, 1.188, 22.233], [4.377, 10.215, 20.846], [2.626, 3.848, 21.133], [0.163, 6.825, 16.813], [4.301, 10.409, 14.956], [5.378, 6.007, 17.46], [2.644, 6.777, 18.562], [6.126, 9.102, 21.131], [9.625, 9.104, 21.119], [7.514, 7.66, 14.84], [1.099, 1.574, 15.375], [1.184, 10.435, 13.704], [4.376, 6.434, 22.23], [2.62, 7.732, 22.6], [9.618, 2.484, 22.611], [7.872, 7.69, 20.64], [0.993, 7.861, 18.35], [0.469, 3.126, 16.654], [9.627, 5.295, 22.653], [4.375, 4.963, 20.84], [7.808, 3.623, 16.903], [9.626, 7.735, 22.59], [4.498, 7.423, 18.464], [4.372, 2.436, 20.65], [2.624, 9.101, 21.125], [8.945, 9.134, 14.485], [2.391, 9.426, 19.049], [7.674, 9.138, 16.688], [6.157, 8.891, 18.988], [5.666, 10.106, 16.457], [9.627, 0.04, 22.651], [6.126, 5.288, 22.654], [6.782, 0.885, 17.975], [9.729, 8.842, 18.989], [7.867, 2.472, 18.524], [2.621, 0.038, 22.654], [6.76, 0.851, 15.038], [7.875, 4.967, 20.838], [0.878, 7.689, 20.637], [6.123, 2.481, 22.604], [9.624, 3.852, 21.134], [4.854, 3.124, 16.596], [9.668, 3.748, 18.91], [5.979, 4.047, 14.344], [4.677, 2.115, 14.534], [7.032, 5.014, 12.658], [0.936, 8.256, 14.888], [5.98, 9.585, 12.874], [9.668, 1.516, 14.83], [9.414, 1.097, 18.517], [9.644, 4.889, 16.845], [6.042, 6.933, 13.561], [2.55, 3.236, 18.914]]}, "structure_after_r2SCAN": {"cell_angstrom": [10.5, 10.5, 28.0], "elements": "O Si O O O Si Si Si Si O O Si O O Si O O Si O O O Si O O O O O Si Si Si O O O O O Si O Si O Si O O O Si Si O O O Si Si O O Si O Si O O O O O O Si O O Si O O O O O O Si Hf O O Hf O Hf O Hf O O Hf O Hf O O O O O Hf Hf Hf O O Hf O O O Hf O Hf O Hf O O O O Hf Hf Hf Hf O Hf O O O Hf O O O O O Hf O Hf O O O O Hf O O O O Hf O O O O O Hf O O O Eu Eu Eu O O O Eu O O", "tags": "0001011010000111101011011110001101000101110000011001111010000110010101112222112111222211111122212211222211112211122221122121221111122111212222111111111111", "positions_angstrom": [[9.705, 2.914, 5.42], [5.353, 4.503, 6.831], [2.316, 9.972, 5.945], [6.206, 3.884, 10.897], [0.91, 6.389, 7.761], [9.567, 7.475, 12.056], [5.994, 0.13, 11.698], [0.956, 6.766, 6.162], [2.184, 7.478, 11.634], [6.154, 0.969, 8.027], [7.594, 1.298, 5.858], [10.492, 2.656, 8.571], [0.578, 3.699, 7.475], [7.582, 8.867, 9.964], [3.94, 2.089, 11.247], [1.68, 7.397, 10.087], [1.312, 10.123, 10.761], [9.18, 1.547, 6.197], [5.4, 10.189, 10.266], [6.654, 5.392, 6.452], [0.957, 4.123, 11.92], [1.361, 0.524, 12.154], [1.204, 1.643, 8.949], [3.993, 0.364, 17.665], [8.816, 6.696, 13.242], [5.266, 1.556, 12.114], [8.885, 3.648, 12.398], [7.882, 5.614, 7.457], [3.874, 9.891, 6.482], [2.011, 6.292, 8.947], [0.679, 7.481, 12.415], [6.504, 6.32, 10.138], [5.508, 2.968, 6.314], [2.806, 6.002, 11.96], [10.183, 0.298, 5.847], [0.75, 9.684, 6.41], [4.953, 0.424, 5.779], [7.754, 7.278, 9.713], [9.308, 1.839, 7.796], [2.345, 4.618, 11.291], [9.558, 0.133, 9.728], [3.563, 3.599, 11.586], [0.666, 5.363, 5.338], [6.073, 1.426, 6.461], [3.725, 6.947, 6.644], [9.153, 5.271, 6.613], [5.13, 4.514, 8.452], [2.163, 4.854, 9.675], [10.161, 3.172, 11.596], [10.303, 4.247, 6.154], [4.221, 5.457, 6.187], [9.952, 3.256, 9.963], [0.662, 0.124, 9.359], [9.253, 9.102, 11.93], [6.312, 4.727, 9.581], [3.804, 10.355, 8.046], [0.174, 1.642, 11.965], [2.442, 7.147, 5.708], [4.506, 8.368, 6.407], [0.769, 9.697, 8.044], [0.193, 8.203, 5.945], [8.551, 9.918, 10.714], [7.631, 0.505, 11.569], [7.91, 7.113, 8.108], [4.909, 0.551, 8.996], [3.27, 8.553, 12.065], [7.689, 4.542, 8.678], [4.178, 1.836, 9.683], [3.37, 6.848, 8.24], [2.836, 1.195, 12.008], [9.074, 6.859, 10.617], [2.685, 9.728, 17.465], [0.778, 6.054, 22.094], [0.77, 2.052, 20.526], [0.778, 4.578, 20.71], [4.276, 0.8, 22.106], [5.992, 3.101, 18.92], [4.444, 8.298, 13.79], [2.528, 4.904, 22.526], [0.554, 1.898, 18.393], [2.849, 7.438, 14.49], [7.73, 5.63, 15.617], [6.025, 3.464, 21.0], [6.028, -0.348, 22.532], [0.774, 0.797, 22.106], [7.774, 9.831, 20.712], [2.324, 2.336, 14.562], [3.919, 8.611, 17.083], [5.674, 8.147, 15.427], [1.448, 8.809, 16.694], [6.107, 4.354, 16.196], [4.234, 2.214, 18.349], [7.776, 6.053, 22.096], [4.273, 7.301, 20.518], [0.776, 9.832, 20.704], [7.904, 9.374, 18.389], [2.525, 2.094, 22.48], [7.771, 2.054, 20.52], [1.631, 0.616, 17.146], [8.171, 0.166, 13.956], [6.028, 7.343, 22.474], [7.775, 0.802, 22.104], [4.277, 9.828, 20.717], [2.526, 3.462, 21.004], [0.085, 6.519, 16.707], [4.186, 10.186, 14.894], [5.305, 5.742, 17.368], [2.554, 6.458, 18.409], [6.026, 8.715, 21.002], [9.525, 8.718, 20.99], [7.464, 7.456, 14.851], [0.951, 1.26, 15.239], [1.176, 10.325, 13.614], [4.277, 6.048, 22.101], [2.52, 7.346, 22.471], [9.518, 2.098, 22.482], [7.772, 7.303, 20.511], [0.91, 7.536, 18.249], [0.336, 2.748, 16.582], [9.527, 4.909, 22.524], [4.275, 4.577, 20.711], [7.678, 3.292, 16.817], [9.526, 7.349, 22.461], [4.393, 7.137, 18.347], [4.273, 2.05, 20.521], [2.525, 8.714, 20.996], [8.862, 8.959, 14.511], [2.314, 9.078, 18.939], [7.6, 8.734, 16.649], [6.044, 8.546, 18.878], [5.567, 9.867, 16.411], [9.527, -0.346, 22.522], [6.026, 4.902, 22.524], [6.696, 0.521, 17.914], [9.637, 8.485, 18.88], [7.772, 2.12, 18.418], [2.521, -0.348, 22.525], [6.662, 0.603, 15.101], [7.776, 4.581, 20.709], [0.778, 7.303, 20.507], [6.023, 2.095, 22.475], [9.524, 3.466, 21.005], [4.714, 2.857, 16.526], [9.556, 3.361, 18.808], [5.859, 3.828, 14.295], [4.457, 1.924, 14.438], [7.031, 4.878, 12.7], [0.821, 7.85, 14.832], [6.025, 9.58, 12.868], [9.541, 1.306, 14.616], [9.317, 0.732, 18.393], [9.551, 4.54, 16.695], [6.074, 6.885, 13.43], [2.437, 2.886, 18.816]]}, "run_times": ["melt and quench of 2 cells with the learned potential PET-MAD, 64 runs (154 atoms): 1,886 to 5,614 s each on 4 vCPUs (AMD EPYC, Intel Xeon).", "r²SCAN relaxation in VASP, 127 runs (154 atoms): 874 to 3,984 s each on 16 vCPUs (AMD EPYC, Intel Xeon).", "HSE06 single point in VASP, 4 runs (154 atoms): 1,485 to 1,872 s each on 16 vCPUs (AMD EPYC, Intel Xeon)."]}